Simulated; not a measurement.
{"formula": "CaPtO3", "space_group": "Cmcm", "property": "the elastic constants, and the bulk, shear and Young's moduli, in a hybrid", "method": {"name": "small strains in a hybrid, starting from the crystal as relaxed in r²SCAN0", "program": "dft", "run_in": "r²SCAN0", "as_run": ["The DFT code strained the relaxed crystal in r²SCAN0. Its stresses are corrected for a coarse k-mesh by runs of r²SCAN."], "in_general": "The crystal is strained slightly along each independent direction, in the hybrid that relaxed it and its own magnetic order. Each cell's atoms are relaxed on a coarse k-mesh, and r²SCAN's change of stress on a fine one corrects for that, except in a magnetic or correlated insulator, or where a strain nearly closes r²SCAN's gap. The moduli are Hill's means at 0 K. The DFT code relaxes the crystal and each strained cell's atoms, and gives the stresses. Our own scripts combine them and fit the constants."}, "notes": ["The DFT code strained the relaxed crystal in r²SCAN0. Its stresses are corrected for a coarse k-mesh by runs of r²SCAN."], "values": {"bulk_modulus_in_GPa": 186, "shear_modulus_in_GPa": 91, "Young's_modulus_in_GPa": 234}, "structure": {"cell": {"a": 3.101, "b": 9.883, "c": 7.286}, "sites": [["Ca", "4c", 0, 0.2502, 0.25], ["Pt", "4a", 0, 0, 0], ["O", "4c", 0, 0.9187, 0.25], ["O", "8f", 0, 0.3735, 0.5481]], "relaxed_in": "r²SCAN0", "starting_structure": "a measured one from the Crystallography Open Database"}, "notes_on_the_results": {"notes": ["Elastic constants in GPa (atoms relaxed under strains of about 1%, x along a and y in the plane of a and b): C₁₁ = 421, C₁₂ = 109, C₁₃ = 73.2, C₂₂ = 250, C₂₃ = 140, C₃₃ = 376, C₄₄ = 79.6, C₅₅ = 57.3, C₆₆ = 104.", "A polycrystal, by Hill's mean: bulk modulus 186 GPa, shear modulus 90.5 GPa, Young's modulus 234 GPa, Poisson's ratio 0.29.", "Held at r²SCAN0's lattice and not its own, and with its atoms relaxed, r²SCAN gives a bulk modulus of 190 GPa and a shear modulus of 85.0 GPa."]}, "run_times": {"this_calculation": ["r²SCAN relaxation in a fixed cell for the elastic constants (10 atoms, 160 k-points, 4 steps): 12 s on 4 vCPUs (AMD EPYC).", "r²SCAN relaxation in a fixed cell for the elastic constants, 6 runs (10 atoms, 160 k-points, 4 steps): 6 to 9 s each on 16 vCPUs, summing to 45 s.", "r²SCAN0 relaxation in a fixed cell for the elastic constants, 6 runs (10 atoms, 48 k-points): from 12 s to 30 s (both of those: 3 steps) on 16 vCPUs, summing to 1.8 min.", "r²SCAN single point for the elastic constants, 12 runs (10 atoms): from 4 s (48 k-points) to 7 s (160 k-points) on 4 vCPUs (AMD EPYC), summing to 65 s.", "Together these used 46 vCPU-minutes."]}}